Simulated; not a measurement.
{"formula": "Sr2V3O8", "space_group": "C2/m", "property": "band gap", "method": {"name": "HSE06, without phonons or spin–orbit coupling", "program": "dft", "known_error": "In our tests on seven magnetic oxides of Ti or V, HSE06's gap was 0.9 to 2.2 eV wider than the measured one."}, "notes": ["The least direct gap is taken within one spin.", "HSE06's band edges were sought on its k-mesh, at points where the ground state's bands lie at or near their edges, and where its own levels pointed to a narrower gap. So a place that symmetry doesn't fix is usually taken from those bands, and is only rough.", "Excitations within a partly filled d shell can absorb light far below this gap.", "Coordinates of k are in the reciprocal axes of the conventional cell.", "The remaining notes are on the crystal's structure and ground state.", "r²SCAN+U can choose the wrong magnetic order, or give one to a crystal that really has none.", "A U can give moments to a compound with one d electron that really has none, as it does the metal SrVO₃, and VO₂, whose ions really pair."], "caution": "The crystal's structure or ground state is in some doubt; see the notes after the results.", "values": {"band_gap_eV": 2.64, "gap_type": "indirect", "valence_top_at": "near k = (0, 0.5, 0)", "conduction_bottom_at": "zone-boundary point k = (0, 0, 0.5)", "least_direct_gap_eV": 2.77, "least_direct_gap_at": "zone-boundary point k = (0, 0, 0.5)", "sizes_of_the_largest_moments_within_atomic_spheres_μB": {"V": 0.8}}, "structure": {"cell": {"a": 11.706, "b": 6.298, "c": 4.934, "beta": 110.93}, "sites": [["Sr", "4i", 0.2774, 0, 0.8377], ["V", "2a", 0, 0, 0], ["V", "4h", 0, 0.2707, 0.5], ["O", "4i", 0.096, 0, 0.3867], ["O", "4i", 0.3999, 0, 0.5292], ["O", "8j", 0.0959, 0.2153, 0.8792]], "relaxed_in": "r²SCAN+U (U = 1 eV on V)", "starting_structure": "a guess, made by putting other elements into another crystal's structure, and relaxing or resizing it with learned potentials"}, "ground_state": {"method": "r²SCAN+U", "program": "dft", "energy_above_hull_meV_per_atom": 71, "band_gap_eV": 1.16, "magnetic_order": "ferromagnetic", "kind_of_order_is_decided_in_this_method": false}, "notes_on_the_results": {"notes": ["Both edges belong to the majority spin.", "The remaining notes are on the crystal's structure and ground state.", "The magnetic order is undecided, since the lowest states are too close to rank with confidence.", "The gap depends on the order: in r²SCAN+U and on the same k-points, another state, with opposed spins and no net moment, has a gap that is 0.06 eV wider."]}, "run_times": {"this_property": ["HSE06 single point with band energies (13 atoms, 48 k-points, bands at 3 k-points, spin-polarised): 38 s on 16 vCPUs (AMD EPYC)."]}}